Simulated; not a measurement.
{"formula": "Zr5Sb4", "space_group": "P6_3/mcm", "property": "Mössbauer parameters", "of": {"nucleus": "121Sb"}, "method": {"name": "r²SCAN", "program": "dft", "known_error": "In our tests its isomer shifts missed 16 measured ones by 0.5 mm/s on average, and its quadrupole couplings missed 83 measured ones of various elements, three of them Sb's, by 10% in the median."}, "notes": ["The parameters are for atoms at rest. Velocities are for the γ ray of 37.13 keV. The coupling is eQVzz, for the ground level's tabulated quadrupole moment Q of −543 mb (Stone, IAEA, INDC(NDS)-0833, 2021). A site's number counts its element's sites in the structure's order.", "The isomer shift is against InSb, from the density at the nucleus by a straight line that is fitted to the measured shifts of 16 sites. In our tests that line put InSb itself at +0.47 mm/s, and not at zero. How well it ranks similar crystals hasn't been tested.", "Spin–orbit coupling is left out, which can move the gradients at and beside Sb. In our tests it moved some heavy elements' by next to nothing, and Bi's in Bi₂Se₃ by over half.", "Where the asymmetry is near 1, the signs and Vzz's axis say little."], "structure": {"cell": {"a": 8.821, "c": 5.942}, "sites": [["Zr", "4d", "1/3", "2/3", 0], ["Zr", "6g", 0.2807, 0, 0.25], ["Sb", "2b", 0, 0, 0], ["Sb", "6g", 0.6105, 0, 0.25]], "relaxed_in": "r²SCAN", "starting_structure": "a calculated one from the Materials Project"}, "values": {"sites": {"Sb1": {"isomer_shift_mm_per_s": 1.17, "quadrupole_coupling_mm_per_s": -11.88, "Vzz_1e21_V_per_m2": 27.1, "asymmetry": 0, "Vzz_axis": "along c (towards a neighbouring Sb)"}, "Sb2": {"isomer_shift_mm_per_s": 1.87, "quadrupole_coupling_mm_per_s": 1.88, "Vzz_1e21_V_per_m2": -4.29, "asymmetry": 0.89, "Vzz_axis": "at right angles to c (towards a neighbouring Zr)"}}, "mean_isomer_shift_mm_per_s": 1.69}, "ground_state": {"method": "r²SCAN", "program": "dft", "energy_above_hull_meV_per_atom": 49, "magnetic_order": "none"}, "notes_on_the_results": {"notes": ["By Löwdin's projections, Sb1's valence shell holds 1.49 s and 3.60 p electrons, of which the p orbital along the axis of Vzz holds 1.03 electrons, and the two across it 1.29 each on average; Sb2's valence shell holds 1.50 s and 3.67 p electrons, of which the p orbital along the axis of Vzz holds 1.22 electrons, and the two across it 1.23 each on average. These counts move charge from anions to cations, so they compare only between sites with like neighbours, and to about 0.03 electron. In our tests such counts followed large changes of a gradient, but not always those of about 10%. In a few test crystals an s electron was worth about −19 mm/s of shift, and a p electron +1."]}, "run_times": {"this_property": ["r²SCAN single point with electric field gradients, 2 runs (18 atoms): 11 s (324 k-points) and 17 s (704 k-points) on 16 vCPUs (AMD EPYC).", "r²SCAN single point (18 atoms, 324 k-points): 17 s on 16 vCPUs (AMD EPYC).", "Together these used 12 vCPU-minutes."]}}